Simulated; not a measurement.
{"material": "amorphous SiO₂/largely crystalline HfO₂ with an oxide layer of 75% Nb and 25% Li", "family": "dipole layers between amorphous silica and largely crystalline hafnia", "design": {"dopant": "Li", "codopant": "Nb", "share": 75}, "added_cations_1e14_per_cm2": {"Li": 1.81, "Nb": 5.44}, "method": "Learned potentials made this structure. NEP89 quenched the two films, and PET-MAD relaxed them, and then, with every mass set to 25 u, melted the middle of the stack at 5000 K, held it at 3200 K for 4.5 ps, cooled it to 1400 K in 9 ps and then to 100 K, and relaxed it. r²SCAN at 500 eV (PAW, Γ point, dipole correction) then relaxed it for up to 12 steps, towards 0.12 eV/Å. Atoms tagged 0 stayed where the potentials put them, and those tagged 2 moved as one body. The undoped stacks' and crystalline oxides' values were calculated beforehand in the DFT code, with the same PAW files. A threshold shift is the vacuum step of a blank, which is the same stack with a layer of HfO₂, less this stack's.", "check_against_measurements": "This method missed its check: for six elements, differences between mean shifts were 0.32 V off, where 0.25 was allowed and predicting no change gives 0.44. That supports a large change's direction, and not its size. The other quantities are unchecked. No measured shift was compared for Li. No measured shift was compared for Nb.", "limits": "There is no silicon channel, gate metal or fixed charge, and the layer was put at the interface by hand. The potentials have no explicit long-range electrostatics. PET-MAD's energies favour large dipoles more than r²SCAN's do, so it probably exaggerates differences between layers. The slab's free faces can set its gap. The melt's height is fixed by an assumed volume for each oxide, which the added thickness mostly repeats.", "note": "This is one small glass. Its step scatters from glass to glass by 0.6 to 1.2 V, depending on the layer, so only the mean of many is a prediction. A state's shares are as the DFT code divides it among the atoms, and another division would give other shares.", "zero_of_the_shifts": "The blank only adds HfO₂ to HfO₂, which should shift nothing, yet its vacuum step lies 0.26 ± 0.05 V from that of the stack with no layer, for an unknown cause. So the zero of these shifts is unsure by about that much, and those from the blank were mostly more negative than the measured ones.", "threshold_shift_of_all_cells_V": {"mean": -0.38, "standard_error": 0.066, "cells": 128, "mean_from_the_stack_with_no_layer": -0.116}, "r2SCAN": {"vacuum_step_hafnia_less_silica_eV": -1.327, "slab_gap_eV": 2.614, "highest_filled_state_shares": {"Si": 0.0, "O": 0.94, "Hf": 0.05, "Nb": 0.0, "Li": 0.0}, "lowest_empty_state_shares": {"Si": 0.0, "O": 0.36, "Hf": 0.05, "Nb": 0.59, "Li": 0.0}, "threshold_shift_V": -0.514, "largest_force_left_eV_per_angstrom": 0.112, "dopants": {"Li": {"effective_coordination_number": 3.08, "oxygen_bond_angstrom": 2.046, "share_of_its_oxygens_on_Si": 0.5, "share_of_its_oxygens_on_Hf": 0.5}, "Nb": {"effective_coordination_number": 4.79, "oxygen_bond_angstrom": 1.923, "share_of_its_oxygens_on_Si": 0.35, "share_of_its_oxygens_on_Hf": 0.62}}, "Si_O_Si_bridges": 43, "oxygens_on_one_Si": 11, "O_O_bonds": 0}, "structure_from_the_learned_potentials": {"cell_angstrom": [10.5, 10.5, 29.0], "elements": "Si O O O O Si Si O O O Si O Si O O Si Si O Si Si O O O O O O O Si O O Si O O O O O O O Si O Si Si O O Si O Si O O O O Si O O O O Si O O O Si O O Si O O Si O O Si Si Si O O O O Hf O O Hf Hf O O O O O Hf O O O O O Hf O O O Hf O O O O O O Hf O O Hf Hf Hf O O O O O Hf O O Hf Hf Hf O O Hf O O Hf O O O O Hf Hf O O Hf O Hf O Hf Hf O Hf Hf O Nb Li O O Nb O O O O Nb O O O O O O O Li O Nb Nb Nb O O", "tags": "111110100100100011010101010011010011110010011010100100100001111001011011112111211211121112121122212211112122121221111112222221212122112222122222111111111111111111111111", "positions_angstrom": [[2.489, 6.377, 14.04], [10.462, 5.437, 15.778], [2.977, 8.866, 11.122], [7.375, 0.711, 13.638], [2.243, 4.785, 14.321], [1.683, 9.349, 5.802], [9.1, 6.868, 9.51], [3.358, 4.165, 8.398], [4.925, 0.256, 5.56], [7.956, 7.762, 10.279], [9.61, 0.079, 5.986], [5.833, 0.377, 8.026], [4.303, 1.823, 11.095], [0.012, 7.313, 8.678], [5.95, 8.423, 5.23], [5.747, 9.278, 8.296], [8.307, 2.558, 9.89], [3.793, 1.891, 9.583], [7.364, 8.308, 6.074], [6.296, 3.843, 11.581], [2.105, 6.207, 7.645], [8.911, 6.775, 14.197], [8.967, 1.576, 5.808], [6.999, 2.787, 12.564], [4.511, 8.769, 7.351], [5.662, 9.075, 9.832], [7.072, 8.589, 7.658], [4.584, 9.181, 5.757], [8.15, 1.223, 10.843], [3.037, 1.022, 11.733], [1.116, 0.447, 8.107], [6.607, 5.297, 12.236], [8.209, 4.13, 6.498], [3.106, 8.949, 5.079], [2.439, 8.446, 17.324], [3.104, 6.65, 12.566], [7.046, 3.592, 10.159], [7.138, 9.488, 11.987], [8.014, 2.541, 6.73], [8.266, 6.064, 8.399], [10.245, 6.947, 15.133], [0.682, 6.831, 7.274], [0.907, 7.991, 6.195], [8.94, 3.929, 14.157], [6.597, 8.384, 10.949], [1.533, 2.036, 8.092], [7.101, 0.685, 12.02], [8.243, 2.182, 8.302], [1.419, 4.89, 9.873], [2.145, 10.183, 7.114], [6.48, 2.259, 6.323], [2.119, 10.266, 11.178], [10.131, 0.107, 7.544], [10.202, 5.732, 6.618], [2.163, 4.989, 18.165], [7.892, 6.78, 5.905], [8.597, 5.654, 6.849], [3.987, 2.076, 7.132], [8.492, 9.428, 5.667], [9.628, 5.919, 10.691], [0.787, 0.591, 13.8], [3.527, 6.504, 9.924], [9.723, 3.319, 10.241], [5.31, 1.259, 6.764], [0.48, 10.253, 5.108], [5.59, 0.924, 11.425], [3.064, 2.584, 8.33], [1.392, 10.488, 9.704], [5.36, 7.514, 11.591], [2.675, 5.5, 8.965], [3.743, 7.417, 11.286], [0.085, 4.618, 10.754], [8.457, 0.35, 18.105], [5.591, 0.181, 18.117], [1.966, 9.202, 22.107], [7.16, 10.485, 20.213], [7.119, 9.23, 18.428], [3.705, 2.547, 19.89], [8.965, 9.202, 22.106], [8.895, 1.392, 19.734], [1.894, 6.481, 19.77], [3.717, 8.876, 23.92], [3.552, 7.629, 19.702], [0.229, 0.466, 20.147], [8.968, 8.387, 18.514], [1.962, 1.229, 21.906], [7.311, 2.611, 14.523], [5.42, 7.937, 17.725], [3.72, 5.179, 20.27], [5.466, 3.95, 22.106], [1.898, 0.776, 15.011], [8.966, 3.954, 22.109], [5.26, 6.724, 19.759], [5.539, 2.645, 18.048], [3.715, 1.183, 23.86], [0.215, 6.435, 23.871], [3.717, 10.315, 22.389], [0.507, 2.177, 13.497], [7.216, 6.434, 23.865], [1.967, 3.954, 22.104], [9.976, 10.441, 14.494], [0.406, 6.572, 18.121], [9.167, 3.064, 18.592], [0.424, 8.576, 17.985], [0.218, 3.624, 23.919], [5.474, 5.199, 18.355], [5.465, 7.729, 23.496], [0.215, 10.317, 22.39], [3.839, 3.997, 18.536], [7.214, 3.624, 23.921], [6.517, 4.525, 15.018], [0.215, 8.877, 23.919], [8.963, 1.23, 21.909], [0.592, 3.122, 16.103], [0.119, 4.524, 17.767], [2.893, 0.647, 17.841], [3.785, 0.062, 20.314], [7.281, 4.066, 18.726], [5.469, 1.331, 19.84], [8.965, 7.73, 23.497], [8.967, 6.481, 21.912], [3.717, 6.434, 23.868], [5.465, 2.478, 23.495], [5.463, 1.229, 21.909], [0.215, 1.184, 23.862], [2.157, 1.165, 19.823], [7.214, 8.875, 23.92], [0.127, 5.278, 20.233], [5.463, 6.477, 21.912], [7.015, 7.746, 19.816], [8.966, 2.478, 23.495], [1.965, 7.731, 23.5], [5.514, 1.958, 15.308], [4.708, 3.374, 11.529], [0.216, 5.069, 22.397], [5.467, 9.2, 22.104], [3.717, 5.067, 22.395], [7.216, 1.183, 23.867], [9.047, 6.696, 19.715], [7.216, 5.066, 22.394], [1.964, 6.481, 21.915], [1.966, 2.479, 23.492], [7.217, 10.317, 22.393], [3.716, 3.625, 23.92], [8.985, 0.039, 16.143], [6.935, 9.266, 14.191], [7.338, 5.269, 20.283], [1.248, 2.521, 18.504], [7.177, 5.94, 13.986], [1.071, 10.236, 12.445], [10.125, 8.213, 16.112], [3.353, 2.766, 16.647], [7.509, 9.452, 16.21], [4.031, 8.267, 16.491], [0.602, 8.071, 19.964], [0.444, 4.525, 12.335], [4.422, 9.971, 15.835], [7.141, 2.546, 20.074], [3.538, 6.959, 15.18], [8.672, 5.442, 18.105], [1.064, 7.15, 14.178], [3.68, 3.734, 15.015], [6.235, 7.366, 14.394], [4.673, 1.234, 16.756], [1.542, 1.585, 16.777], [0.283, 3.938, 14.135], [8.456, 1.785, 15.937], [0.3, 0.116, 17.153]]}, "structure_after_r2SCAN": {"cell_angstrom": [10.5, 10.5, 29.0], "elements": "Si O O O O Si Si O O O Si O Si O O Si Si O Si Si O O O O O O O Si O O Si O O O O O O O Si O Si Si O O Si O Si O O O O Si O O O O Si O O O Si O O Si O O Si O O Si Si Si O O O O Hf O O Hf Hf O O O O O Hf O O O O O Hf O O O Hf O O O O O O Hf O O Hf Hf Hf O O O O O Hf O O Hf Hf Hf O O Hf O O Hf O O O O Hf Hf O O Hf O Hf O Hf Hf O Hf Hf O Nb Li O O Nb O O O O Nb O O O O O O O Li O Nb Nb Nb O O", "tags": "111110100100100011010101010011010011110010011010100100100001111001011011112111211211121112121122212211112122121221111112222221212122112222122222111111111111111111111111", "positions_angstrom": [[2.588, 5.998, 13.864], [10.669, 5.032, 15.617], [3.097, 8.722, 11.031], [7.608, 0.521, 13.558], [2.396, 4.39, 14.078], [1.683, 9.349, 5.802], [9.124, 6.846, 9.505], [3.358, 4.165, 8.398], [4.925, 0.256, 5.56], [8.009, 7.767, 10.253], [9.61, 0.079, 5.986], [5.833, 0.377, 8.026], [4.326, 1.707, 11.077], [0.012, 7.313, 8.678], [5.95, 8.423, 5.23], [5.747, 9.278, 8.296], [8.33, 2.519, 9.882], [3.773, 1.886, 9.592], [7.364, 8.308, 6.074], [6.298, 3.675, 11.653], [2.105, 6.207, 7.645], [8.965, 6.435, 14.227], [8.967, 1.576, 5.808], [6.986, 2.547, 12.575], [4.511, 8.769, 7.351], [5.642, 9.0, 9.818], [7.072, 8.589, 7.658], [4.584, 9.181, 5.757], [8.219, 1.158, 10.791], [3.104, 0.832, 11.701], [1.116, 0.447, 8.107], [6.592, 5.091, 12.385], [8.209, 4.13, 6.498], [3.106, 8.949, 5.079], [2.713, 7.989, 17.191], [3.205, 6.434, 12.436], [7.064, 3.522, 10.229], [7.12, 9.424, 11.951], [8.014, 2.541, 6.73], [8.266, 6.064, 8.399], [10.396, 6.554, 15.024], [0.682, 6.831, 7.274], [0.907, 7.991, 6.195], [9.074, 3.548, 14.096], [6.628, 8.326, 10.902], [1.533, 2.036, 8.092], [7.161, 0.639, 11.973], [8.243, 2.182, 8.302], [1.428, 4.912, 9.878], [2.145, 10.183, 7.114], [6.48, 2.259, 6.323], [2.209, 10.093, 11.081], [10.131, 0.107, 7.544], [10.202, 5.732, 6.618], [2.446, 4.516, 17.917], [7.892, 6.78, 5.905], [8.597, 5.654, 6.849], [3.987, 2.076, 7.132], [8.492, 9.428, 5.667], [9.631, 5.88, 10.684], [0.932, 0.294, 13.642], [3.646, 6.434, 9.845], [9.748, 3.292, 10.166], [5.31, 1.259, 6.764], [0.48, 10.253, 5.108], [5.648, 0.832, 11.322], [3.064, 2.584, 8.33], [1.455, 10.408, 9.651], [5.464, 7.375, 11.561], [2.675, 5.5, 8.965], [3.853, 7.284, 11.226], [0.087, 4.578, 10.719], [8.715, -0.234, 17.938], [5.856, -0.391, 17.854], [2.237, 8.536, 21.856], [7.401, 9.854, 19.985], [7.356, 8.636, 18.216], [3.996, 1.951, 19.694], [9.236, 8.536, 21.855], [9.171, 0.821, 19.53], [2.176, 5.939, 19.541], [3.988, 8.21, 23.669], [3.835, 7.042, 19.521], [0.52, -0.187, 19.838], [9.214, 7.836, 18.332], [2.233, 0.563, 21.655], [7.479, 2.31, 14.53], [5.644, 7.368, 17.52], [3.961, 4.574, 20.036], [5.736, 3.284, 21.855], [2.106, 0.408, 14.785], [9.237, 3.288, 21.858], [5.526, 6.099, 19.527], [5.764, 2.059, 17.823], [3.986, 0.517, 23.609], [0.485, 5.769, 23.62], [3.988, 9.649, 22.138], [0.672, 1.876, 13.327], [7.487, 5.768, 23.614], [2.238, 3.288, 21.853], [10.136, 10.15, 14.356], [0.665, 6.107, 17.924], [9.473, 2.498, 18.448], [0.67, 8.14, 17.876], [0.489, 2.958, 23.668], [5.719, 4.586, 18.132], [5.736, 7.064, 23.245], [0.486, 9.651, 22.139], [4.06, 3.406, 18.315], [7.485, 2.958, 23.67], [6.692, 4.212, 15.154], [0.486, 8.212, 23.668], [9.234, 0.564, 21.658], [0.783, 2.683, 15.947], [0.397, 4.033, 17.652], [3.171, 0.157, 17.571], [4.045, -0.557, 20.049], [7.549, 3.468, 18.489], [5.726, 0.718, 19.592], [9.236, 7.064, 23.246], [9.238, 5.815, 21.661], [3.988, 5.768, 23.617], [5.736, 1.812, 23.244], [5.734, 0.563, 21.658], [0.486, 0.518, 23.611], [2.451, 0.584, 19.585], [7.485, 8.209, 23.669], [0.411, 4.643, 19.939], [5.734, 5.811, 21.661], [7.278, 7.119, 19.58], [9.236, 1.813, 23.244], [2.236, 7.065, 23.249], [5.623, 1.558, 15.085], [4.708, 3.234, 11.608], [0.487, 4.403, 22.146], [5.737, 8.534, 21.853], [3.987, 4.402, 22.144], [7.487, 0.517, 23.616], [9.316, 6.142, 19.493], [7.487, 4.4, 22.143], [2.235, 5.815, 21.664], [2.237, 1.813, 23.241], [7.488, 9.651, 22.142], [3.986, 2.959, 23.669], [9.164, -0.372, 15.995], [6.906, 9.064, 14.077], [7.585, 4.64, 20.049], [1.59, 2.051, 18.346], [7.207, 5.67, 14.123], [1.139, 9.935, 12.292], [10.378, 7.83, 15.999], [3.56, 2.295, 16.43], [7.739, 8.978, 15.998], [4.28, 7.771, 16.282], [0.796, 7.465, 19.833], [0.441, 4.362, 12.279], [4.67, 9.462, 15.573], [7.399, 1.926, 19.815], [3.623, 6.488, 15.035], [8.935, 4.88, 17.892], [1.147, 6.746, 13.985], [3.818, 3.28, 14.781], [6.222, 7.068, 14.569], [4.89, 0.709, 16.527], [1.769, 1.156, 16.569], [0.417, 3.611, 14.018], [8.529, 1.38, 15.941], [0.538, -0.291, 16.956]]}, "run_times": ["melt and quench of 2 cells with the learned potential PET-MAD, 64 runs (168 atoms): 2,368 to 6,025 s each on 4 vCPUs (AMD EPYC, Intel Xeon).", "r²SCAN relaxation, 128 runs (168 atoms): 86 to 1,017 s each on 16 vCPUs (AMD EPYC, Intel Xeon).", "HSE06 single point, 4 runs (168 atoms): 381 to 480 s each on 16 vCPUs (AMD EPYC)."]}